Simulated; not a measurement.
{"formula": "La2MgCu4Zn3", "space_group": "P-4m2", "property": "orbital make-up of the electronic states", "method": {"name": "r²SCAN, with Löwdin's projections of the states", "program": "our DFT code", "known_error": "In our tests on 61 crystals, our DFT code and VASP agreed within 0.05 eV on a centre and 1 point on a share nine times in ten, but another choice of orbitals often changes a share by 10 to 60% of itself, and typically moves a centre by 0.1 eV, or by 0.3 for an early metal's d and 0.7 for a metal's p."}, "notes": ["Our DFT code projects the states on free atoms' orbitals, made orthogonal by Löwdin's method, and our own script averages over energy, so counts and shares are approximate.", "A shell's centre is the mean energy of the middle 80% of its filled states, over all its element's atoms, and its marks are the means around their 10% and 90% points. Its count includes its share of the bonds, so a formally empty shell has one too.", "In our tests against measurement (in arXiv:1505.05245 and arXiv:2007.11150), r²SCAN put the d states of Zn and Cd 1.6 to 3.2 eV too high.", "Energies are from the Fermi level, and states are counted down to −12 eV, or −17 for La 5d and Zn 3d. A shell may have gaps between its marks, so its centre is a mean and needn't be a level. Weight in a distant band can pull a mark far out, and the centre too.", "Densities of states are of both spins, and are converged to about 5%, except beside narrow peaks and in dips. Those at the Fermi level are averaged over about 0.1 eV, so beside a steep edge they take in its tail.", "The d shell of La is wide enough to take in part of the neighbours' states, so its weight in the filled states and at the Fermi level can be too high.", "The f shell of La is empty in the free atom, so its count is mixed in from other states, and its weight in the filled states and at the Fermi level depends much on the projection."], "caution": "Some of these results are doubtful; see the notes after them.", "structure": {"cell": {"a": 4.221, "c": 10.586}, "sites": [["La", "2g", 0, 0.5, 0.2676], ["Mg", "1a", 0, 0, 0], ["Cu", "1c", 0.5, 0.5, 0.5], ["Cu", "1d", 0, 0, 0.5], ["Cu", "2g", 0, 0.5, 0.8532], ["Zn", "1b", 0.5, 0.5, 0], ["Zn", "2g", 0, 0.5, 0.6174]], "relaxed_in": "r²SCAN", "starting_structure": "a calculated one from the Alexandria database"}, "values": {"filled_shells": {"La 5d": {"electrons_per_atom": 2.6, "centre_eV": -2.12, "lower_mark_eV": -5.5, "upper_mark_eV": -0.2}, "La 4f": {"electrons_per_atom": 0.2, "centre_eV": -1.58, "lower_mark_eV": -4.3, "upper_mark_eV": -0.1}, "Cu 3d": {"electrons_per_atom": 9.8, "centre_eV": -3.15, "lower_mark_eV": -3.7, "upper_mark_eV": -2.6}, "Zn 3d": {"electrons_per_atom": 10.0, "centre_eV": -7.35, "lower_mark_eV": -7.5, "upper_mark_eV": -7.1}}, "states_at_the_fermi_level_per_eV_per_atom": 0.71, "mean_states_per_eV_per_atom_in_ranges_from_the_fermi_level": {"−1.5 to 0 eV": 0.45, "−0.3 to 0 eV": 0.6, "0 to 0.3 eV": 0.8, "0 to 1.5 eV": 0.57}, "shares_at_the_fermi_level_percent": {"La 5d": 42, "Cu 3d": 6, "La 4f": 4, "the rest": 48}, "states_at_the_fermi_level_per_eV_per_atom_of_its_element": {"La 5d": 1.5, "La 4f": 0.14, "Cu 3d": 0.097, "Zn 3d": 0.01}}, "ground_state": {"method": "r²SCAN", "program": "our DFT code", "energy_above_hull_meV_per_atom": 67, "magnetic_order": "none"}, "notes_on_the_results": {"notes": ["Within 1.5 eV of the Fermi level the density of states, per eV and atom and averaged over about 0.1 eV, is highest (0.91) at +0.35 eV. It stays above half of that from −0.78 to +0.78 eV. Within 1.5 eV of the Fermi level it is lowest (0.26) at −1.35 eV.", "The rest of the states lies in shells that aren't named, such as most elements' outer s, or in no orbital, as between the atoms. At the Fermi level it is so large that the named shells are a poor description. Most metals' empty p shells aren't projected on, so their neighbours' counts and shares take in part of that weight."]}, "run_times": {"this_property": ["Our DFT code, r²SCAN single point with density of states (10 atoms, 324 k-points, 1,792-point k-mesh for the density of states): 42 s on 16 vCPUs (AMD EPYC)."]}}